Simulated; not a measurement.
{"formula": "Pb4GdSb3O13", "space_group": "R3m", "property": "refractive index and optical absorption", "method": {"name": "r²SCAN by independent particles, moved to HSE06's gap, without excitons, local fields, phonons or spin–orbit coupling", "program": "dft", "known_error": "We have no test on magnets, and in our tests on 54 other crystals with direct gaps over 1.2 eV, it missed the refractive index measured below the gap by 3% on average."}, "notes": ["In a magnet one shift for all transitions is crude, and those within an ion's own shell, which colour many such crystals, are missing. If p, d or f levels of Pb and Sb form a band edge, spin–orbit coupling mixes them, which can brighten a weak or forbidden transition, though not one that parity forbids, and can shrink the spread between polarisations. r²SCAN misplaces the f levels of Gd, so the transitions from or to them are unreliable.", "Spin–orbit coupling, which is left out, narrows the band gap by an estimated 0.13 eV, and may move the onsets by as much.", "The onsets share the error of HSE06's gap. In our tests on 31 oxides and halides of Zn, Cd, Ga, In, Ge, Sn or Sb, HSE06's gap was nearly always narrower than the measured one, by 0.55 eV on average.", "The remaining notes are on the crystal's structure and ground state.", "The gap in r²SCAN is typically 20 to 30% too narrow, by our tests.", "With spin–orbit coupling a gap in r²SCAN is usually too narrow, so it needn't be nearer the real one than the gap without.", "r²SCAN can choose the wrong magnetic order, or give one to a crystal that really has none."], "caution": "Some of these results are doubtful; see the notes after them.", "structure": {"cell": {"a": 7.573, "c": 18.729}, "sites": [["Pb", "3a", 0, 0, 0], ["Pb", "9b", 0.1648, 0.8352, 0.83], ["Gd", "3a", 0, 0, 0.4983], ["Sb", "9b", 0.1672, 0.8328, 0.3317], ["O", "3a", 0, 0, 0.8781], ["O", "9b", 0.1309, 0.8691, 0.6789], ["O", "9b", 0.1512, 0.8488, 0.436], ["O", "9b", 0.1869, 0.8131, 0.2289], ["O", "9b", 0.2023, 0.7977, 0.9856]], "relaxed_in": "r²SCAN", "starting_structure": "a guess, made by putting other elements into another crystal's structure, and relaxing or resizing it with learned potentials"}, "values": {"refractive_index_at_long_wavelengths": 2.18, "electronic_permittivity": 4.76, "refractive_index_at_589_nm": 2.26, "refractive_index_at_589_nm_by_polarisation": {"across c": 2.26, "along c": 2.27}, "birefringence_at_long_wavelengths": 0.001, "birefringence_at_589_nm": 0.006, "abbe_number": null, "onset_of_direct_absorption_at_1_per_μm_eV": 3.0, "onset_above_band_gap_eV": 0.51, "onset_of_direct_absorption_at_10_per_μm_eV": 3.98, "direct_absorption_at_589_nm_per_μm": 0, "efficiency_of_an_ideal_solar_cell_0.5_μm_thick_by_direct_absorption_percent": 3.5}, "ground_state": {"method": "r²SCAN", "program": "dft", "energy_above_hull_meV_per_atom": 0, "magnetic_order": "ferromagnetic", "kind_of_order_is_decided_in_this_method": false}, "notes_on_the_results": {"notes": ["Every transition is moved up by 0.69 eV, which makes the least direct gap 2.95 eV, as in HSE06. The band gap in HSE06 is 2.49 eV, and without phonons nothing is absorbed between the two.", "The transition across r²SCAN's least direct gap, at Γ, is weak: its Kane energy 2|p|²/m is 0.77 eV, as a mean over polarisations (1.2 across c and 0.00 along c). That is summed over the 2 transitions within about 0.03 eV of the lowest. The first transition at that point whose mean Kane energy is 1 eV or more lies 0.46 eV higher.", "Some polarisation reaches 1 per μm at 2.98 eV, and at 3.29 eV all of them do, a spread of 0.31 eV. By axis, it is first reached at 2.98 eV across c and 3.29 eV along c.", "Up to 10 eV, the mean ε₂, smoothed by 0.1 eV, has peaks of 5.7 at 6.7 eV and 5.1 at 8.6 eV.", "The mean index rises by 0.0714 from 656 to 486 nm, for an Abbe number of 17.7, which doesn't count, since with phonons the crystal would absorb some of that light across its indirect gap.", "Sunlight (AM1.5G) offers 6.3 mA/cm² above the band gap of 2.49 eV, of which a film 500 nm thick on a mirror, with no reflection at its front, absorbs 1.7 by direct transitions. With only the radiative loss of a perfect absorber with that gap, a film's efficiency would be 3.5%. With so indirect a gap a real film also absorbs with a phonon's help, as silicon does, and could be far more efficient.", "The remaining notes are on the crystal's structure and ground state.", "The magnetic order is undecided, since the lowest states are too close to rank with confidence. The spins lie 7.6 Å or more apart and hardly couple, so they would be paramagnetic at all but the lowest temperatures."]}, "run_times": {"this_property": ["HSE06 single point with band energies (21 atoms, 3×3×3 k-mesh, bands at 3 k-points, spin-polarised): 79 s on 16 vCPUs (Intel Xeon).", "r²SCAN single point with independent-particle optics (21 atoms, 128 k-points, 180 bands, k·p interpolation between the k-points, spin-polarised): 41 s on 16 vCPUs (AMD EPYC).", "r²SCAN single point with independent-particle optics (21 atoms, 128 k-points, 1 k-point for the optics, 43 empty bands, spin-polarised): 36 s on 16 vCPUs (AMD EPYC).", "Together these used 42 vCPU-minutes."]}}